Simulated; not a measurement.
{"formula": "Tl2SrPaBr8", "space_group": "P2/m", "property": "electric field gradients and quadrupole couplings", "method": {"name": "r²SCAN+rVV10", "program": "dft", "known_error": "In our tests on 74 crystals, none a known magnet or with a U, 83 quadrupole couplings lay typically 10% from the measured ones, but small ones can be far off, and in four salts with nearly degenerate d orbitals Fe's Mössbauer splittings were mostly 1.6 to 3 times too large."}, "notes": ["The gradients are for atoms at rest. Vzz is the tensor's principal value of largest size. A coupling is the size of eQVzz/h, for the isotope's tabulated quadrupole moment Q (Stone, IAEA, INDC(NDS)-0833, 2021). A site's number counts its element's sites in the structure's order.", "Spin–orbit coupling is left out, which can move the gradients at and beside Tl and Pa. In our tests it moved some heavy elements' by next to nothing, and Bi's in Bi₂Se₃ by over half.", "We haven't compared a gradient at Tl with measurement, so the known error doesn't cover it.", "The gradients are those of the magnetic state, whose order, uneven filling of the orbitals or slight distortion can give a site a gradient or an asymmetry that the structure's symmetry forbids. Where it makes a site's atoms differ, the largest is given. An NQR line leaves out the hyperfine field of that order, which would split it.", "The remaining notes are on the crystal's structure and ground state.", "Few compounds of Pa have been made, so a missing competing phase is likelier than usual.", "A partly filled 5f shell has several states in r²SCAN, and a calculation can end in one that is up to 0.1 eV per atom above the lowest, with another gap and another ranking of the magnetic orders.", "r²SCAN puts the filled 5f levels of protactinium too high and the empty ones too low, so the real gap may be much wider than r²SCAN's, as it was by 1.5 to 2 eV in our tests of three dioxides.", "With spin–orbit coupling a gap in r²SCAN+rVV10 is usually too narrow, so it needn't be nearer the real one than the gap without.", "r²SCAN+rVV10 can choose the wrong magnetic order, or give one to a crystal that really has none."], "caution": "Some of these results are doubtful; see the notes after them.", "values": {"sites": {"Tl": {"Vzz_1e21_V_per_m2": 16.3, "asymmetry": 0.04}, "Sr": {"Vzz_1e21_V_per_m2": -6.19, "asymmetry": 0.73, "isotope": "87Sr", "quadrupole_coupling_size_MHz": 45.6, "highest_NQR_line_MHz": 7.26}, "Pa": {"Vzz_1e21_V_per_m2": null}, "Br1": {"Vzz_1e21_V_per_m2": -6.06, "asymmetry": 0.95, "Vzz_axis": "at 71° to its shortest bond (to Sr)", "isotope": "79Br", "quadrupole_coupling_size_MHz": 45.3, "highest_NQR_line_MHz": 25.8}, "Br2": {"Vzz_1e21_V_per_m2": 7.78, "asymmetry": 0.43, "Vzz_axis": "towards a neighbouring Pa", "isotope": "79Br", "quadrupole_coupling_size_MHz": 58.1, "highest_NQR_line_MHz": 29.9}, "Br3": {"Vzz_1e21_V_per_m2": -10.1, "asymmetry": 0.61, "Vzz_axis": "at 88° to its shortest bond (to Pa)", "isotope": "79Br", "quadrupole_coupling_size_MHz": 75.3, "highest_NQR_line_MHz": 39.9}}}, "structure": {"cell": {"a": 7.57, "b": 9.051, "c": 6.739, "beta": 95.12}, "sites": [["Tl", "2i", 0, 0.2468, 0], ["Sr", "1g", 0.5, 0, 0.5], ["Pa", "1h", 0.5, 0.5, 0.5], ["Br", "2m", 0.2736, 0, 0.1167], ["Br", "2n", 0.3062, 0.5, 0.1349], ["Br", "4o", 0.2735, 0.2713, 0.6165]], "relaxed_in": "r²SCAN+rVV10", "starting_structure": "a calculated one from the Alexandria database"}, "ground_state": {"method": "r²SCAN+rVV10", "program": "dft", "energy_above_hull_meV_per_atom": 86, "magnetic_order": "ferromagnetic", "kind_of_order_is_decided_in_this_method": false}, "notes_on_the_results": {"notes": ["In 10²¹ V/m², Vzz comes out as −17.5 (asymmetry 0.74) at Pa. That isn't given as a value, since the f shell may be partly filled, and this calculation can't be relied on for which of its orbitals are filled.", "By Löwdin's projections, Br1's p orbital along the axis of Vzz holds 1.87 electrons, and the two across it 1.78 each on average; Br2's p orbital along the axis of Vzz holds 1.68 electrons, and the two across it 1.79 each on average; Br3's p orbital along the axis of Vzz holds 1.84 electrons, and the two across it 1.74 each on average. These counts move charge from anions to cations, so they compare only between sites with like neighbours, and to about 0.03 electron. In our tests an imbalance of under 0.2 electron followed the gradient poorly.", "Where the asymmetry is near 1, Vzz's sign and axis say little.", "The remaining notes are on the crystal's structure and ground state.", "The crystal's relaxation moved far from the starting structure.", "Started from a learned potential's guess instead, DFT relaxes the crystal into another form, with space group P2/m and 37.65 Å³ per atom, which is 8 meV per atom lower, and which the energy above the hull doesn't count.", "The ground state's moments on protactinium are the spins alone, without the orbital moments that spin–orbit coupling brings. The real moments on protactinium, and their order, may be quite different, or they may vanish.", "The magnetic order is undecided, since the lowest states are too close to rank with confidence."]}, "run_times": {"this_property": ["r²SCAN+rVV10 single point with electric field gradients (12 atoms, 80 k-points, spin-polarised): 50 s on 16 vCPUs (Intel Xeon).", "r²SCAN+rVV10 single point (12 atoms, 80 k-points, spin-polarised): 29 s on 16 vCPUs (AMD EPYC).", "Together these used 21 vCPU-minutes."]}}